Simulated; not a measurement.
{"formula": "MgNiRh2N", "space_group": "P4/mmm", "property": "optical response and colour of a metal", "method": {"name": "r²SCAN", "program": "dft", "known_error": "In our tests on 21 metals, its reflectance near 633 nm missed the measured one by 4 percentage points in the median, but by 19 to 28 in copper, TiN and AuAl₂, and in an earlier test by 38 in VN."}, "notes": ["The spectrum is that of independent particles, without local fields or spin–orbit coupling. The free electrons' damping isn't calculated, but taken as 0.1 eV. The transitions between bands are smeared by 0.1 eV, and their lifetimes, which would smooth peaks and dips, are left out.", "A reflectance is a flat surface's at normal incidence, and the colour is that of its mirror reflection in daylight. They and ε are means over polarisations. The film is free-standing and has that mean ε, and the sunlight is AM1.5G. The sphere is far smaller than the wavelength, and a value for a range is a mean over photon energy.", "These are the figures of the magnetic order that is given, and can change much with that order. The plasma energy and colour can be far off if the moments are false.", "The lowest plasmon is taken as the first energy at which ε₁ rises through zero with an ε₂ under 2, or under 5 if that zero is sharp. The strongest peak of energy loss can lie far higher. Over 8 eV ε₁ often grazes zero, so the plasmon can be many eV wide, and another zero could have counted. Its energy hasn't been tested against measurement."], "caution": "The crystal's structure or ground state is in some doubt; see the notes after the results.", "values": {"unscreened_plasma_energy_of_free_electrons_eV": 3.81, "least_unscreened_plasma_energy_over_polarisations_eV": 3.71, "polarisation_of_plasmon_and_onset": "none, as they are those of the mean ε", "lowest_plasmon_eV": 13.28, "interband_onset_eV": null, "reflectance_percent": {"450 nm": 42, "550 nm": 57, "633 nm": 62, "650 nm": 62}, "permittivity_at_633_nm": {"ε1": -8.6, "ε2": 16}, "interband_ε2": {"0.5 eV": 62, "0.75 eV": 57, "1 eV": 37, "1.25 eV": 32, "1.5 eV": 29, "2 eV": 15, "3 eV": 7.7, "5 eV": 6.4}, "plasmonic_quality_−ε1/ε2_at_633_nm": 0.54, "colour_CIELAB": {"L*": 80, "a*": 0, "b*": 15, "C*": 15}, "sunlight_absorbed_by_an_opaque_piece_percent": 39, "daylight_through_a_10_nm_film_percent": 35, "width_of_hyperbolic_range_eV": 0.0, "absorption_of_a_small_sphere_in_water_um2_per_um3": {"400 to 700 nm": 25, "700 to 1350 nm": 5.0}, "mean_interband_ε2_from_800_to_2500_nm": 42}, "structure": {"cell": {"a": 4.077, "c": 3.711}, "sites": [["Mg", "1a", 0, 0, 0], ["Ni", "1c", 0.5, 0.5, 0], ["Rh", "2e", 0, 0.5, 0.5], ["N", "1d", 0.5, 0.5, 0.5]], "relaxed_in": "r²SCAN", "starting_structure": "a calculated one from the Alexandria database"}, "ground_state": {"method": "r²SCAN", "program": "dft", "energy_above_hull_meV_per_atom": 99, "magnetic_order": "ferromagnetic", "kind_of_order_is_decided_in_this_method": false}, "notes_on_the_results": {"notes": ["The free electrons' plasma energy is 3.81 eV (3.7 across c and 4.0 along c). The mean ε₁ first rises through zero at 3.12 eV, but with an ε₂ of 7.0 that is too damped to count as a plasmon. The lowest zero that is sharp, or has little loss, is the plasmon at 13.28 eV.", "Up to 8 eV, the mean ε₂ of the transitions between bands has a local peak of 9.4 at 3.8 eV. It is already over 1 at 0.3 eV, the lowest energy that is looked at, so no onset is given. A clear window, in which it stays under 1 just above the plasmon, is looked for only where the plasmon lies under 5 eV.", "At 633 nm, by axis, ε is −11 + 16i across c and −3.1 + 15i along c. Depending on the polarisation, it reflects 67% across c and 53% along c, a contrast of 14 points.", "Between 0.5 and 5 eV, a small sphere of it in water absorbs with its most prominent peak at 3.12 eV, where its cross-section for each volume is 38 μm² per μm³ and ε is −0.81 + 6.7i for the polarisation that absorbs most. By 5 eV that cross-section has risen further, to 55. The sphere's plasmon needs ε₁ near −3.5 and a small ε₂.", "From 3.84 eV to 4.48 eV, ε₁ is negative for one polarisation and positive for another, and that is the widest of several such stretches. But to count as hyperbolic it has to be larger in size than ε₂ in both, and no such range is 0.05 eV wide. Within that stretch it comes nearest at 3.96 eV, where ε is −1.2 + 8.9i across c and 3.6 + 8.6i along c.", "The remaining notes are on the crystal's structure and ground state.", "The magnetic order is undecided, since the lowest states are too close to rank with confidence. DFT often gives a metal weak moments that the real one lacks, so this one's may not be real."]}, "run_times": {"this_property": ["r²SCAN single point with independent-particle optics (5 atoms, 1,296 k-points, 324-point k-mesh for the optics, 71 bands, k·p interpolation between the k-points, spin-polarised): 88 s on 4 vCPUs (Intel Xeon)."]}}